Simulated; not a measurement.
{"formula": "Ag2CdGeS4", "space_group": "Pmn2_1", "property": "electronic permittivity and Born charges", "method": {"name": "HSE06 perturbation theory, with the ions held, on the structure from r²SCAN", "program": "dft", "known_error": "In our tests of HSE06 on 19 crystals without moments, the electronic permittivity was typically 2% from the measured one, and at worst 35% too low."}, "notes": ["The structure's stability wasn't tested in HSE06.", "The remaining notes are on the crystal's structure and ground state.", "r²SCAN puts Cu's and Ag's filled d levels too high, so such a compound's gap is typically 0.6 to 1.1 eV too narrow, and can close."], "caution": "Some of these results are doubtful; see the notes after them.", "values": {"electronic_permittivity": null, "refractive_index": null, "principal_refractive_indices": null, "birefringence": null, "reflectance_below_the_gap": null, "electronic_polarisability_Å3_per_formula_unit": null, "electronic_permittivity_tensor": null, "born_charges_e": null}, "structure": {"cell": {"a": 7.785, "b": 7.102, "c": 6.654}, "sites": [["Ag", "4b", 0.2411, 0.1729, 0], ["Cd", "2a", 0, 0.3583, 0.4805], ["Ge", "2a", 0, 0.6739, 0.9847], ["S", "2a", 0, 0.3818, 0.8652], ["S", "2a", 0, 0.6802, 0.3191], ["S", "4b", 0.2318, 0.8313, 0.8779]], "relaxed_in": "r²SCAN", "starting_structure": "a calculated one from the Materials Project"}, "ground_state": {"method": "r²SCAN", "program": "dft", "energy_above_hull_meV_per_atom": 0, "magnetic_order": "none"}, "notes_on_the_results": {"notes": ["The numbers that follow are only as calculated, and are too unsure to count as results. The response to a field didn't converge with the k-points of our usual mesh, and no finer one was run.", "Electronic permittivity ε∞, with the ions held: 5.39 along a, 5.58 along b and 5.77 along c, with a mean of 5.58. Well below the gap and above the vibrations, the mean gives a refractive index of 2.362, and the birefringence is 0.081.", "Born charges in e, as means over directions: Ag +1.08, Cd +2.28 (principal values +1.92, +2.40 and +2.52), Ge +2.84, S1 −1.82 (principal values −2.68, −1.62 and −1.17), S2 −1.82 (principal values −2.81, −1.45 and −1.20), S3 −1.82 (principal values −2.59, −1.59 and −1.30).", "Where the gap without exact exchange is narrow or closed, as it is here, HSE06's electronic permittivity can be far off."]}, "run_times": {"this_property": ["HSE06 single point (16 atoms, 24 k-points): 87 s on 16 vCPUs (AMD EPYC).", "HSE06 DFPT permittivity and Born charges with their ground state (16 atoms, 24 k-points): 22 min on 16 vCPUs (AMD EPYC).", "Together these used 6.4 vCPU-hours."]}}